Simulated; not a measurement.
{"formula": "K3Li2PbF9", "space_group": "P-3m1", "property": "spin–orbit splittings at the band edges", "method": {"name": "r²SCAN with spin–orbit coupling", "program": "dft", "known_error": "In our tests on 11 semiconductors with no atom heavier than tellurium, r²SCAN's split-off energies were typically 5% under the measured ones (in Carrier and Wei, arXiv:cond-mat/0403409), while its gaps are usually too narrow, and its spin splittings have had only one test against measurement (Sakano et al., arXiv:1205.3005)."}, "notes": ["The bands, and so the gap, were made self-consistent with spin–orbit coupling, with no atom moved.", "The crystal has an inversion, which with time reversal keeps every level twofold, so no band's spins are split.", "The remaining notes are on the crystal's structure and ground state.", "The gap of a halide in r²SCAN is typically 25 to 35% too narrow, by our tests."], "structure": {"cell": {"a": 5.761, "c": 7.451}, "sites": [["K", "1a", 0, 0, 0], ["K", "2d", "1/3", "2/3", 0.2747], ["Li", "2d", "1/3", "2/3", 0.883], ["Pb", "1b", 0, 0, 0.5], ["F", "3e", 0.5, 0, 0], ["F", "6i", 0.1669, 0.8331, 0.6647]], "relaxed_in": "r²SCAN", "starting_structure": "a calculated one from the Alexandria database"}, "values": {"r²SCAN_gap_without_the_coupling_eV": 2.52, "r²SCAN_gap_with_the_coupling_eV": 2.54, "valence_top_at": "A", "conduction_bottom_at": "Γ", "valence_spin_splitting_meV": 0, "valence_spin_splitting_coefficient_α_eV_Å": 0, "conduction_spin_splitting_meV": 0, "conduction_spin_splitting_coefficient_α_eV_Å": 0}, "ground_state": {"method": "r²SCAN", "program": "dft", "energy_above_hull_meV_per_atom": 50, "magnetic_order": "none"}, "notes_on_the_results": {"notes": ["Without the coupling, the valence edge at A has three levels within 47 meV. With it, the second pair of levels there lies 30 meV lower than the first, and the third 66 meV lower. The closest fit to one threefold level has a split-off energy of 41 meV. That doesn't count as a value, since unrelated levels can fit so small an energy by chance.", "Without the coupling, the conduction edge isn't a threefold level that lies clear of the other bands, so it gets no split-off energy."]}, "run_times": {"this_property": ["r²SCAN+SOC single point with band energies (15 atoms, 48 k-points, with a search for the band edges over many further k-points): 10 s on 16 vCPUs (Intel Xeon)."]}}